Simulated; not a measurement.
{"formula": "MgAs2O6", "space_group": "P-31m", "property": "Seebeck coefficient against doping and temperature", "of": {"carriers": "electrons"}, "method": {"name": "Boltzmann equation at a constant relaxation time, on r²SCAN's bands with spin–orbit coupling", "program": "The DFT code and BoltzTraP2 26.3.1", "known_error": "In our only tests with gaps over 1 eV in r²SCAN, on three oxides and TiCoSb, whose gaps reach 2.2 eV, it fell short of all 14 measured coefficients, typically by a third."}, "notes": ["BoltzTraP2 interpolated the bands from 222 k-points that symmetry leaves distinct, and misses further points near the edges by about 3 meV.", "Each mass is that of one parabolic band with as many electrons and the same conductivity or Seebeck coefficient.", "The values without an axis are for grains of all orientations side by side.", "While one sign of carrier conducts, the coefficient depends on how the relaxation time changes with energy, and not on its length. The second set of values has scattering in proportion to the density of states, which in doped crystals missed measurements by more, nearly always falling short, and sometimes had the wrong sign.", "The highest power factor is sought among the dopings of 10¹⁷ to 10²¹ per cm³ that give the coefficient the carriers' own sign, and leave the Fermi level within 0.5 eV of the gap.", "Doping only moves the Fermi level in the static crystal's bands, which is crude at 10²¹ per cm³. Phonon drag and polarons are left out, and whether the crystal can be so doped or so heated isn't calculated.", "The remaining notes are on the crystal's structure and ground state.", "The gap in r²SCAN is typically 20 to 30% too narrow, by our tests."], "caution": "Some of these results are doubtful; see the notes after them.", "values": {"net_doping_per_cm3": [1e+18, 1e+19, 1e+20, 1e+21], "seebeck_coefficient_microvolt_per_K": {"300 K": [-374, -186, -56, null], "600 K": [-465, -270, -105, null], "900 K": [-519, -323, -145, null]}, "seebeck_coefficient_with_scattering_by_density_of_states_microvolt_per_K": {"300 K": [-324, -144, -32, null], "600 K": [-414, -222, -67, null], "900 K": [-465, -270, -98, null]}, "seebeck_coefficient_by_axis_microvolt_per_K": {"a": {"300 K": [-374, -187, -56, null], "600 K": [-465, -271, -105, null], "900 K": [-520, -324, -145, null]}, "c": {"300 K": [-374, -186, -55, null], "600 K": [-464, -270, -104, null], "900 K": [-518, -322, -143, null]}}, "conductivity_over_relaxation_time_1e18_per_ohm_m_s": {"300 K": [0.07, 0.7, 6.4, null], "600 K": [0.067, 0.67, 6.3, null], "900 K": [0.064, 0.64, 6.1, null]}, "conductivity_over_relaxation_time_by_axis_1e18_per_ohm_m_s": {"a": {"300 K": [0.078, 0.77, 7.1, null], "600 K": [0.075, 0.74, 7.0, null], "900 K": [0.072, 0.71, 6.8, null]}, "c": {"300 K": [0.055, 0.55, 5.0, null], "600 K": [0.053, 0.52, 4.9, null], "900 K": [0.05, 0.5, 4.7, null]}}, "fermi_level_above_the_conduction_band_bottom_eV": {"300 K": [-0.05, 0.03, 0.19, null], "600 K": [-0.15, -0.02, 0.17, null], "900 K": [-0.27, -0.09, 0.15, null]}, "conductivity_mass_in_electron_masses": {"300 K": [0.4, 0.4, 0.44, null], "600 K": [0.42, 0.42, 0.45, null], "900 K": [0.44, 0.44, 0.46, null]}, "seebeck_mass_in_electron_masses": {"300 K": [0.39, 0.4, 0.41, null], "600 K": [0.4, 0.4, 0.41, null], "900 K": [0.41, 0.41, 0.42, null]}, "highest_power_factor_over_relaxation_time_1e10_W_per_m_K2_s": {"300 K": 2.6, "600 K": 7.1, "900 K": 13}, "doping_at_that_power_factor_per_cm3": {"300 K": 2e+19, "600 K": 6e+19, "900 K": 1e+20}, "seebeck_coefficient_at_that_power_factor_microvolt_per_K": {"300 K": -130, "600 K": -135, "900 K": -137}, "gap_of_these_bands_eV": 4.05}, "structure": {"cell": {"a": 4.772, "c": 4.546}, "sites": [["Mg", "1a", 0, 0, 0], ["As", "2d", "1/3", "2/3", 0.5], ["O", "6k", 0.3631, 0, 0.2774]], "relaxed_in": "r²SCAN", "starting_structure": "a calculated one, made by putting other elements into a structure from the Materials Project or the Crystallography Open Database and relaxing it with the learned potential PET-OMat"}, "ground_state": {"method": "r²SCAN", "program": "dft", "energy_above_hull_meV_per_atom": 0, "magnetic_order": "none"}, "notes_on_the_results": {"notes": ["The bands have a gap of 4.05 eV, against a gap of 4.05 eV without spin–orbit coupling.", "Within 0.3 eV of their bottom, the conduction bands have minima at Γ (one valley).", "A null Seebeck coefficient at one doping is where the Fermi level would lie over 0.5 eV beyond the gap, which wasn't calculated.", "The remaining notes are on the crystal's structure and ground state.", "Learned potentials relaxed some other structures of this formula and put them higher, and DFT didn't calculate them, so one may still be lower."]}, "run_times": {"this_property": ["r²SCAN+SOC single point with band energies, 2 runs (9 atoms, 5×5×5 k-mesh): 5 s (bands at 65 k-points) and 11 s (bands at 182 k-points) on 16 vCPUs (AMD EPYC).", "r²SCAN+SOC single point with band energies (9 atoms, 5×5×5 k-mesh, bands at 15 k-points): 9 s on 4 vCPUs (AMD EPYC).", "BoltzTraP2, band interpolation and Boltzmann transport (9 atoms, 6 bands, 222 irreducible k-points): 9 s on 4 vCPUs (AMD EPYC).", "BoltzTraP2, band interpolation and search for valleys (9 atoms, 6 bands, 222 irreducible k-points): 5 s on 4 vCPUs (AMD EPYC).", "Together these used 5.8 vCPU-minutes."]}}